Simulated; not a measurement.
{"compound": "Ir2(cod)2(OEt)2", "formula": "C20H34Ir2O2", "g_per_mol": 690.9, "ligands_with_charges_guessed_from_their_bond_lengths": {"cod": "C1CC=CCCC=C1, bound by 4 C", "OEt": "CC[O-], bound by 1 O to 2 metal atoms"}, "crystal": "The start is a measured structure (at 293 K, Kownacki et al., 2003, doi:10.1039/b208603b; COD 7103621). As it's used here, it's in P2/c and is made of molecules, with 2 C20H34Ir2O2 in a primitive cell.", "method": "Plane-wave PAW DFT in VASP 6.6.1, at 520 eV, without spin–orbit coupling. rev-vdW-DF2 relaxed the crystal, with its cell and in its starting symmetry unless a mode at Γ proved clearly unstable, and the free molecule. r²SCAN-D4, r²SCAN+rVV10 and, in all but the dearest crystals, PBE0-D4 are single points on those structures. The compound is taken to stay this crystal and to evaporate whole: melting, other crystal forms, the loss of a ligand and decomposition weren't calculated, so a value doesn't show that it can be sublimed. Each molecule is in a cube that keeps it over 9 Å from its images, with a dipole correction. The crystal's k-mesh is 3×2×2 for its energies, in a primitive cell of 6.3×12.4×12.5 Å, and repeats over at least 10.5 Å for its relaxation. PBE0's exact exchange is cut off at 7 Å in both phases. No other size of molecule was tried in the vapour. Its vibrations weren't calculated, so it has no vapour pressure, and the crystal's stability is untested.", "known_errors": ["In a check against measurements, rev-vdW-DF2 met our marks for enthalpies and temperatures, but missed our mark for changes between like compounds. They're mostly halides, carbonyls, cyclopentadienyls and β-diketonates, with no amide or alkoxide. Some vibrations, single points and gases' shapes were redone after its first scores.", "On 69 measured crystals the enthalpy's mean error was 13% in rev-vdW-DF2, 13% in r²SCAN-D4, 19% in r²SCAN+rVV10 and 11% in PBE0-D4, with biases of +8%, +3%, +17% and +3%. Part of that is the measurements', as two of one compound differ by 13% on average, in the 39 that have several. In rev-vdW-DF2 the change between 92 like pairs was off by 14 kJ/mol (81% of its mean size), with the right sign in 40 of the 53 changes of 10 kJ/mol or more.", "On 29, the kelvins at which a measured pressure is reached were off by 8%, 12%, 8% and 12%, in that order of methods, and the pressures by a mean 1.0, 1.6, 1.0 and 1.7 powers of ten. For the 16 metal-organics, hypothetical packings included, log10 of the calculated pressure over the measured one averaged +1.2, +1.9, +0.1 and +2.4, and 9 M(acac)3's entropies of sublimation were 12 to 20% too high, which r²SCAN+rVV10's high enthalpies offset.", "Hypothetical packings were off by 24% in 25 enthalpies and 15% in 6 temperatures, in rev-vdW-DF2. The worst temperature, ZrBr4's, was off by -44%.", "A second DFT program, our DFT code, repeated 44 early crystals' static energies on the same structures. It differed by a mean 1.5% in r²SCAN+rVV10, but was always lower in rev-vdW-DF2: by 4 to 7% for compounds with carbon, and by up to 18% for halides.", "In small crystals, 680 eV (six tested) or finer grids (five) moved the static energies by 0.6% at most. Another 3 Å on the least vacuum and the mesh's least repeat (eleven) moved them by up to 0.3%, or 2% in SbI3. A larger cell for the vibrations moved six crystals' entropies by up to 1.6%, and their lowest optical modes by up to 7%, but in 39 whose first cell had forces of over 0.04 eV/Å it moved the entropy by up to 6%, and in 17 of those a low mode by 10 to 58%. ", "For a random 30 early molecules of over 35 atoms, a longer search of the gas's shapes, from another seed, gained at most 0.6 kJ/mol (0.3% of the static energy). "], "spin": {"net_unpaired_electrons": "0", "about": "No other spin of the crystal's own molecule was calculated. The monomer's spin was chosen separately."}, "sublimation": [{"change": "Ir2(cod)2(OEt)2, crystal → Ir2(cod)2(OEt)2, gas", "static_energy_kJ_per_mol": {"rev-vdW-DF2": 150.7, "r²SCAN-D4": 140.0, "r²SCAN+rVV10": 159.9, "PBE0-D4": 134.0, "range": "25.9 kJ/mol, 18% of their mean size"}, "enthalpy_at_298_K_kJ_per_mol_guessed_as_2RT_less": {"rev-vdW-DF2": 145.8, "r²SCAN-D4": 135.0, "r²SCAN+rVV10": 155.0, "PBE0-D4": 129.0, "range": "26.0 kJ/mol, 18% of their mean size"}}, {"change": "1/2 Ir2(cod)2(OEt)2, crystal → IrC10H17O (the monomer), gas", "static_energy_kJ_per_mol": {"rev-vdW-DF2": 215.7, "r²SCAN-D4": 214.2, "r²SCAN+rVV10": 225.8, "PBE0-D4": 212.0, "range": "13.8 kJ/mol, 6% of their mean size"}, "enthalpy_at_298_K_kJ_per_mol_guessed_as_2RT_less": {"rev-vdW-DF2": 210.7, "r²SCAN-D4": 209.3, "r²SCAN+rVV10": 220.8, "PBE0-D4": 207.1, "range": "13.7 kJ/mol, 6% of their mean size"}}], "parts_of_the_first_static_energy_kJ_per_mol": {"parting_the_rigid_molecules_in_rev-vdW-DF2": 154.3, "their_relaxing_in_the_gas_in_rev-vdW-DF2": -3.5, "the_D4_term_of_r²SCAN-D4": 97.4, "the_D4_term_of_PBE0-D4": 157.5}, "in_rev-vdW-DF2": {"mean_bonds_Å": {"measured": {"Ir–O": 2.077, "Ir–C": 2.093, "Ir to Ir (bridged, and perhaps no bond)": 2.896}, "relaxed_crystal": {"Ir–O": 2.088, "Ir–C": 2.102, "Ir to Ir (bridged, and perhaps no bond)": 2.852}, "gas": {"Ir–O": 2.08, "Ir–C": 2.103, "Ir to Ir (bridged, and perhaps no bond)": 2.837}}, "crystal": {"density_g_per_cm3": 2.375, "short_contacts_between_molecules_Å": {"H···H": 2.2, "C···C": 3.38, "C···H": 2.91, "Ir···C": 3.82}, "space_group": "P2/c", "hall_symbol": "-P 2yc", "cell_Å_and_degrees": [12.411, 6.279, 16.662, 90.0, 131.902, 90.0], "fractional_sites": "Ir 0.3792 0.1115 0.1366; O 0.5853 0.2468 0.2329; C 0.7665 0.4453 0.2485; C 0.6800 0.2401 0.2117; C 0.0786 0.1340 0.9152; C 0.2097 0.6967 0.0239; C 0.1736 0.0711 0.8901; C 0.3485 0.6813 0.0422; C 0.1527 0.0902 0.0317; C 0.2161 0.8885 0.0832; C 0.3345 0.0803 0.9910; C 0.4137 0.8987 0.0589; H 0.8368 0.4406 0.2299; H 0.8356 0.4693 0.3360; H 0.6934 0.5834 0.2067; H 0.6140 0.2190 0.1242; H 0.7530 0.1008 0.2523; H 0.9724 0.0522 0.8597; H 0.0551 0.3061 0.9005; H 0.1983 0.5492 0.0535; H 0.1124 0.7073 0.9371; H 0.1518 0.1796 0.8286; H 0.1452 0.9102 0.8543; H 0.4289 0.5862 0.1156; H 0.3282 0.5939 0.9753; H 0.1104 0.1863 0.0605; H 0.2230 0.8475 0.1506; H 0.3957 0.2009 0.9878; H 0.5299 0.8934 0.1025"}, "gas": {"Ir2(cod)2(OEt)2": {"search": "The learned potential OrbMol-v2 relaxed 24 shaken starts, with any groups turned, and no other isomer tried. DFT relaxed the shape that it has in the crystal's start, and the potential's lowest. They ended within 0.3 kJ/mol.", "ligand_atoms_at_bonding_distance": "Ir has 4 C and 2 O (×2)", "dipole_D": 0.6, "structure_Å": "Ir 0.855 0.863 -0.751; Ir -0.920 -0.583 0.924; O 0.748 0.603 1.307; O -1.150 1.117 -0.248; C 1.554 1.118 3.517; C -2.505 2.957 -1.008; C 1.813 0.351 2.231; C -2.236 1.465 -1.113; C 2.046 2.628 -2.892; C 1.785 -0.443 -3.372; C 3.291 1.981 -2.253; C 2.620 -1.076 -2.243; C -2.166 -2.112 3.210; C -0.829 -3.653 0.851; C -3.234 -2.224 2.103; C -1.621 -3.205 -0.392; C 0.782 1.836 -2.610; C 0.661 0.419 -2.801; C 2.924 1.201 -0.991; C 2.639 -0.206 -1.001; C -0.797 -1.771 2.650; C -0.186 -2.456 1.547; C -2.894 -1.329 0.912; C -2.171 -1.800 -0.234; H 2.361 0.933 4.243; H 0.598 0.812 3.968; H 1.505 2.198 3.313; H -3.336 3.245 -1.672; H -1.613 3.535 -1.293; H -2.770 3.224 0.025; H 2.762 0.680 1.776; H 1.900 -0.734 2.428; H -3.130 0.895 -0.806; H -2.004 1.177 -2.155; H 2.189 2.770 -3.982; H 1.904 3.635 -2.466; H 1.353 -1.237 -4.003; H 2.420 0.162 -4.039; H 4.022 2.763 -1.997; H 3.798 1.315 -2.969; H 2.167 -2.041 -1.957; H 3.648 -1.303 -2.586; H -2.126 -3.038 3.817; H -2.449 -1.301 3.902; H -0.045 -4.368 0.553; H -1.479 -4.193 1.557; H -4.216 -1.933 2.508; H -3.343 -3.267 1.767; H -2.428 -3.924 -0.632; H -0.945 -3.193 -1.265; H -0.137 2.429 -2.705; H -0.348 0.029 -2.992; H 3.348 1.613 -0.065; H 2.866 -0.763 -0.081; H -0.122 -1.319 3.389; H 0.912 -2.445 1.505; H -3.605 -0.509 0.745; H -2.384 -1.305 -1.192"}, "IrC10H17O (the monomer)": {"search": "The learned potential OrbMol-v2 relaxed 48 shaken starts, with its groups turned and its ligands swung about the metal. DFT relaxed the shape that it has in the crystal's start, and the potential's lowest. The second ended lower, by 4.4 kJ/mol. A longer search with the potential, from another seed, then proposed a form. DFT relaxed that, which gained under 0.3 kJ/mol, if anything.", "net_unpaired_electrons": 0, "ligand_atoms_at_bonding_distance": "Ir has 4 C and 1 O", "dipole_D": 2.15, "structure_Å": "Ir -0.215 -0.153 0.230; O -0.346 -2.002 0.959; C -2.014 -0.514 1.778; C -1.507 -1.960 1.768; C 1.736 2.159 0.175; C 0.115 1.443 -2.385; C 2.509 1.019 -0.520; C 0.500 -0.020 -2.687; C 0.236 1.920 0.166; C -0.516 1.575 -1.001; C 1.759 -0.305 -0.414; C 0.857 -0.787 -1.432; H -2.230 -0.154 0.718; H -1.296 0.163 2.297; H -2.986 -0.370 2.278; H -1.277 -2.290 2.801; H -2.288 -2.635 1.366; H 1.989 3.137 -0.278; H 2.055 2.216 1.229; H -0.595 1.799 -3.148; H 0.994 2.102 -2.462; H 3.503 0.911 -0.058; H 2.691 1.258 -1.580; H -0.356 -0.534 -3.155; H 1.330 -0.071 -3.420; H -0.304 2.462 0.956; H -1.574 1.867 -1.007; H 2.252 -1.076 0.193; H 0.749 -1.876 -1.513"}}}, "run_times": ["r²SCAN single point on a molecule, to choose its spin, in VASP, 3 runs (29 to 58 atoms): 78 to 90 s each on 16 vCPUs (AMD EPYC, Intel Xeon).", "rev-vdW-DF2 relaxation of a crystal and its cell in VASP (116 atoms): 663 s on 16 vCPUs (Intel Xeon).", "single points on a crystal, up to r²SCAN+rVV10, in VASP (116 atoms): 751 s on 16 vCPUs (AMD EPYC).", "single points on a crystal, up to PBE0, in VASP (116 atoms): 4,966 s on 32 vCPUs (AMD EPYC).", "rev-vdW-DF2 single point on a molecule in its crystal's shape, in VASP (58 atoms): 182 s on 16 vCPUs (Intel Xeon).", "a search of a molecule's shapes, with the learned potential OrbMol-v2, 3 runs (29 to 58 atoms): 92 to 128 s each on 8 vCPUs (AMD EPYC, Intel Xeon).", "rev-vdW-DF2 relaxation of a molecule in VASP, 5 runs (29 to 58 atoms): 507 to 2,319 s each on 16 vCPUs (AMD EPYC).", "single points on a molecule, up to r²SCAN+rVV10, in VASP, 2 runs (29 to 58 atoms): 236 to 815 s each on 16 vCPUs (AMD EPYC).", "single points on a molecule, up to PBE0, in VASP, 2 runs (29 to 58 atoms): 187 to 967 s each on 16 vCPUs (AMD EPYC, Intel Xeon)."]}